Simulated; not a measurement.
{"formula": "ScNbO4", "space_group": "Pnc2", "property": "phonon spectrum", "method": {"name": "harmonic phonons by finite displacements in r²SCAN", "program": "The DFT code for the forces and phonopy 4.13 for the interpolation, with our own scripts for the force constants and sums", "known_error": "In our tests of r²SCAN on insulators without moments, the highest optical frequency at Γ, without any longitudinal shift, was typically 1.3% from the measured one (91 crystals) and the entropy at 298 K 1.2% (62), with nine in ten within about 6 and 4%, but one soft polar mode was 30% too low."}, "notes": ["The force constants are from frozen waves at 10 distinct wavevectors, on a superlattice that is at least 11 Å across.", "The LO–TO splitting is from Born charges and ε∞ found by perturbation theory with r²SCAN.", "The sums over the modes are given whether or not the crystal survives to each temperature, and leave out anharmonicity and thermal expansion.", "An instability between the calculated wavevectors could be missed, as could a weak one to a uniform strain.", "The Debye temperature is that of a Debye spectrum with the same mean frequency, and can lie far from the usual one, which rests on the sound waves.", "The dispersion's lines are in the reciprocal axes of the conventional cell, and run from Γ up to the wave that doubles the primitive cell. A point with * is interpolated, which is least sure for the lowest branches, and can make a real mode imaginary. At ζ = 0 the longitudinal modes have their shift for that direction.", "Wavevectors q are in the reciprocal axes of the conventional cell.", "The remaining notes are on the crystal's structure and ground state.", "In a wide-gap oxide of Ti, V, Nb, Ta, Mo or W, the gap in r²SCAN is typically 0 to 15% below the measured edge of absorption, by our tests."], "values": {"has_imaginary_modes": false, "highest_frequency_cm-1": 844, "optical_frequencies_at_gamma_cm-1": [154, 159, 170, 180, 216, 219, 228, 233, 269, 269, 270, 293, 298, 310, 321, 360, 378, 399, 411, 415, 429, 438, 464, 468, 499, 523, 566, 594, 606, 622, 682, 735, 844], "frequencies_at_zone_boundary_cm-1": {"q = (0, 0, 1/2)": [87, 87, 132, 132, 172, 172, 207, 207, 233, 233, 251, 251, 280, 280, 285, 285, 333, 333, 378, 378, 396, 396, 449, 449, 452, 452, 510, 510, 529, 529, 643, 643, 674, 674, 824, 824], "q = (0, 1/2, 1/2)": [97, 97, 154, 154, 189, 189, 208, 208, 230, 230, 256, 256, 271, 271, 296, 296, 319, 319, 371, 371, 416, 416, 437, 437, 442, 442, 478, 478, 543, 543, 609, 609, 700, 700, 829, 829], "q = (1/2, 0, 0)": [98, 108, 127, 139, 161, 185, 191, 207, 208, 224, 242, 258, 270, 307, 316, 319, 324, 337, 345, 350, 403, 404, 416, 438, 442, 461, 470, 498, 550, 593, 612, 622, 673, 764, 801, 832], "q = (1/2, 1/2, 0)": [110, 110, 124, 124, 166, 166, 209, 209, 234, 234, 260, 260, 282, 282, 286, 286, 331, 331, 354, 354, 404, 404, 415, 415, 456, 456, 501, 501, 547, 547, 596, 596, 721, 721, 813, 813], "q = (0, 1/2, 0)": [120, 120, 146, 146, 184, 184, 211, 211, 241, 241, 255, 255, 257, 257, 283, 283, 316, 316, 361, 361, 400, 400, 431, 431, 451, 451, 489, 489, 569, 569, 595, 595, 723, 723, 838, 838], "q = (1/2, 1/2, 1/2)": [134, 134, 141, 141, 160, 160, 180, 180, 228, 228, 261, 261, 275, 275, 286, 286, 352, 352, 372, 372, 412, 412, 437, 437, 464, 464, 467, 467, 544, 544, 601, 601, 695, 695, 814, 814], "q = (1/2, 0, 1/2)": [136, 136, 139, 139, 186, 186, 217, 217, 220, 220, 270, 270, 288, 288, 293, 293, 332, 332, 344, 344, 401, 401, 430, 430, 460, 460, 475, 475, 579, 579, 588, 588, 736, 736, 812, 812]}, "dispersion_cm-1": {"(ζ, 0, 0)": {"ζ = 0": [0, 0, 0, 155, 159, 170, 189, 216, 219, 228, 233, 269, 270, 293, 298, 310, 321, 321, 378, 398, 411, 415, 429, 437, 443, 464, 468, 499, 566, 594, 606, 622, 660, 735, 814, 844], "ζ = 1/4*": [60, 73, 114, 157, 170, 187, 190, 193, 201, 218, 226, 270, 273, 294, 302, 316, 321, 335, 361, 389, 399, 408, 425, 429, 451, 456, 473, 521, 535, 593, 600, 643, 658, 750, 808, 838], "ζ = 1/2": [98, 108, 127, 139, 161, 185, 191, 207, 208, 224, 242, 258, 270, 307, 316, 319, 324, 337, 345, 350, 403, 404, 416, 438, 442, 461, 470, 498, 550, 593, 612, 622, 673, 764, 801, 832]}, "(0, ζ, 0)": {"ζ = 0": [0, 0, 0, 154, 159, 180, 192, 216, 227, 228, 260, 269, 269, 276, 293, 298, 311, 321, 360, 378, 399, 411, 429, 438, 442, 464, 482, 523, 566, 587, 594, 622, 682, 735, 834, 844], "ζ = 1/4*": [67, 74, 125, 157, 161, 179, 205, 216, 232, 234, 235, 261, 270, 284, 288, 293, 303, 329, 348, 369, 410, 412, 418, 422, 454, 468, 488, 498, 570, 574, 592, 613, 701, 731, 834, 842], "ζ = 1/2": [120, 120, 146, 146, 184, 184, 211, 211, 241, 241, 255, 255, 257, 257, 283, 283, 316, 316, 361, 361, 400, 400, 431, 431, 451, 451, 489, 489, 569, 569, 595, 595, 723, 723, 838, 838]}, "(0, 0, ζ)": {"ζ = 0": [0, 0, 0, 154, 159, 170, 180, 216, 219, 228, 233, 269, 270, 278, 293, 310, 321, 346, 360, 378, 399, 415, 426, 438, 464, 468, 499, 523, 530, 566, 606, 622, 682, 706, 798, 844], "ζ = 1/4*": [52, 54, 99, 146, 157, 183, 197, 210, 214, 224, 251, 275, 276, 277, 278, 306, 314, 353, 357, 384, 397, 407, 434, 438, 463, 465, 501, 520, 529, 546, 616, 643, 670, 696, 807, 838], "ζ = 1/2": [87, 87, 132, 132, 172, 172, 207, 207, 233, 233, 251, 251, 280, 280, 285, 285, 333, 333, 378, 378, 396, 396, 449, 449, 452, 452, 510, 510, 529, 529, 643, 643, 674, 674, 824, 824]}}, "density_of_states": {"bin_width_cm-1": 50, "percent_of_modes": [0, 2, 7, 9, 11, 13, 8, 6, 11, 9, 4, 5, 3, 2, 3, 1, 5]}, "mean_frequency_cm-1": 380, "mean_frequency_by_element_cm-1": {"Sc": 268, "Nb": 252, "O": 440}, "debye_temperature_of_the_mean_frequency_K": 729, "widest_gap_cm-1": 0, "zero_point_energy_meV_per_atom": 70.7, "vibrational_free_energy_meV_per_atom": {"50 K": 71, "100 K": 70, "200 K": 63, "298 K": 48, "600 K": -30, "1000 K": -189}, "vibrational_entropy_J_per_K_mol_atoms": {"50 K": 0.6, "100 K": 3.3, "200 K": 10.5, "298 K": 17.1, "600 K": 31.9, "1000 K": 44.0}, "isochoric_heat_capacity_J_per_K_mol_atoms": {"50 K": 1.7, "100 K": 6.5, "200 K": 14.4, "298 K": 18.6, "600 K": 23.0, "1000 K": 24.2}, "isochoric_specific_heat_at_298_K_J_per_g_K": 0.554, "mean_on_site_force_constant_N_per_m": {"Sc": 226, "Nb": 509, "O": 215}, "rms_displacement_along_one_axis_at_298_K_Å": {"Sc": 0.069, "Nb": 0.06, "O": 0.077}, "rms_displacement_along_one_axis_at_0_K_Å": {"Sc": 0.041, "Nb": 0.032, "O": 0.055}, "rms_displacement_by_axis_at_298_K_Å": {"Sc": {"a": 0.065, "b": 0.068, "c": 0.072}, "Nb": {"a": 0.058, "b": 0.058, "c": 0.063}, "O": {"a": 0.075, "b": 0.078, "c": 0.078}}}, "structure": {"cell": {"a": 5.104, "b": 4.813, "c": 5.705}, "sites": [["Sc", "2a", 0, 0, 0], ["Nb", "2b", 0.5, 0, 0.3667], ["O", "4c", 0.189, 0.2115, 0.2853], ["O", "4c", 0.337, 0.7397, 0.5658]], "relaxed_in": "r²SCAN", "starting_structure": "a calculated one from the Alexandria database"}, "ground_state": {"method": "r²SCAN", "program": "dft", "energy_above_hull_meV_per_atom": 14, "magnetic_order": "none"}, "notes_on_the_results": {"notes": ["The optical frequencies at Γ are without the shift of the longitudinal modes, which takes none above the highest.", "The zone's boundary is listed only where a wave doubles the cell. The softest mode there has 53% of its kinetic energy on Nb, 27% on Sc and 20% on O.", "The spectrum has no gap wider than 6 cm⁻¹.", "The remaining notes are on the crystal's structure and ground state.", "The crystal lies 14 meV per atom above another structure of this formula, one from the Materials Project in space group P2/c."]}, "run_times": {"this_property": ["r²SCAN single point, 86 runs: from 9 s (12 atoms, 64 k-points) to 38 s (24 atoms, 32 k-points) on 4 vCPUs (AMD EPYC), summing to 36 min.", "r²SCAN single point, 36 runs (48 atoms, 16 k-points): 14 to 35 s each on 16 vCPUs (AMD EPYC), summing to 11 min.", "r²SCAN DFPT permittivity and Born charges with their ground state (12 atoms, 72 k-points, further k-points of its own for the field's response): 11 s on 16 vCPUs (AMD EPYC).", "phonopy, phonon spectrum and thermal properties from given force constants (12 atoms): 4 s on 4 vCPUs (AMD EPYC).", "phonopy, phonon density of states from given force constants (12 atoms): 3 s on 4 vCPUs (AMD EPYC).", "phonopy, phonon dispersion from given force constants (12 atoms): 3 s on 4 vCPUs (AMD EPYC).", "Together these used 5.4 vCPU-hours."]}}